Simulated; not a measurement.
{"formula": "Eu9MgB20O41S2", "space_group": "P6_3/m", "property": "the elastic constants, and the bulk, shear and Young's moduli", "method": {"name": "small strains, starting from the crystal as relaxed in r²SCAN", "program": "our DFT code", "run_in": "r²SCAN", "as_run": ["Our DFT code strained the relaxed crystal, in r²SCAN."], "in_general": "The cell is strained slightly along each independent direction, its atoms are relaxed, and the elastic constants are read from the stresses, in the ground state's own method and magnetic order. The moduli are Hill's means for a dense polycrystal at 0 K. They say how a perfect crystal gives at first, and nothing of when it yields or breaks. Our DFT code, VASP or ABINIT gives the forces and stresses, and our own scripts fit the constants to them. Outside our DFT code they also relax the atoms, and they correct VASP's stress for its cutoff.", "caveats": ["The ground state's runs didn't search the filling of the open d or f shell, so a state of lower energy, perhaps with a gap, may have been missed."]}, "notes": ["Our DFT code strained the relaxed crystal, in r²SCAN."], "values": {"bulk_modulus_in_GPa": null, "shear_modulus_in_GPa": null, "Young's_modulus_in_GPa": null}, "structure": {"cell": {"a": 8.271, "c": 25.019}, "sites": [["Eu", "6h", 0.0838, 0.3151, 0.25], ["Eu", "12i", 0.1088, 0.769, 0.6016], ["Mg", "2b", 0, 0, 0], ["B", "4f", "1/3", "2/3", 0.5284], ["B", "12i", 0.1365, 0.5018, 0.7], ["B", "12i", 0.1336, 0.7272, 0.0394], ["B", "12i", 0.1451, 0.6281, 0.1346], ["O", "4f", "1/3", "2/3", 0.5857], ["O", "6h", 0.4192, 0.392, 0.25], ["O", "12i", 0.0273, 0.3989, 0.6549], ["O", "12i", 0.0788, 0.8527, 0.053], ["O", "12i", 0.1167, 0.5946, 0.0757], ["O", "12i", 0.1795, 0.697, 0.6968], ["O", "12i", 0.186, 0.4815, 0.1523], ["O", "12i", 0.2013, 0.729, 0.511], ["S", "4e", 0, 0, 0.1811]], "relaxed_in": "r²SCAN", "starting_structure": "a measured one from the Crystallography Open Database"}, "notes_on_the_results": {"notes": ["Stiffness: no result. A strained cell's electrons did not reach self-consistency."]}, "run_times": {"this_calculation": ["Our DFT code, r²SCAN relaxation in a fixed cell for the elastic constants, with its SCF unconverged (146 atoms, 50 k-points, spin-polarised): 33 min on 16 vCPUs (AMD EPYC).", "Our DFT code, r²SCAN relaxation in a fixed cell for the elastic constants, with its SCF unconverged, 6 runs (146 atoms, 50 k-points, spin-polarised): 51 min to 3.9 h each on 32 vCPUs, summing to 10 h.", "Our DFT code, r²SCAN relaxation in a fixed cell for the elastic constants, 2 runs (146 atoms, 50 k-points, spin-polarised): 95 min (9 steps) and 1.8 h (10 steps) on 16 vCPUs.", "Together these used 383 vCPU-hours."]}}